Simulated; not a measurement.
{"material": "amorphous Ge₂₁Se₇₉", "family": "selector and phase-change alloys", "design": {"base": "Se", "second": "Ge", "second_percent": 21, "third": null, "third_percent": 0, "fourth": null, "fourth_percent": 0}, "nominal_atomic_percent": {"Ge": 21.0, "Se": 79.0}, "method": "One cell of this glass, which learned potentials quenched from the melt and DFT then relaxed. One cell's values scatter about the glass's. The melts were cooled under a load, which was chosen to bring six trial glasses near their measured densities. So fast a quench leaves more disorder than a real glass has, and the composition may really crystallise or unmix. VASP then calculated the cells in r²SCAN+rVV10 at one k-point, without spin. A cell counts as relaxed if no force is over 0.15 eV/Å. A learned potential proposes how the ions follow a strain or a field, and directions in which it slides are pinned. That can leave one cell's modulus a fifth too high. The moduli are Voigt's averages, an upper bound. Neighbours are counted within 0.4 Å of the sum of their covalent radii but not across four-membered rings, and their means are over the atoms. The mean bond length averages each kind of bond's median. The formation energy is from the elements' crystals and molecules, whose runs had their own cutoff and k-meshes, with no correction. The electrons' responses are plain r²SCAN's. The spectrum is of independent electrons on a finer mesh, with the empty bands raised by HSE06's shift. Tauc's line is fitted where α is 100,000 to 400,000 per cm. The index is at 1550 nm, from that spectrum alone. The index leaves out the defects' absorption, below the Tauc gap or under 0.25 eV in r²SCAN. A nearly gapless cell's index can be a fifth from the others'.", "check_against_measurements": {"summary": "Against measurements on chalcogenide films and glasses, this method's mean error, and its root-mean-square error in a change, were: density 3% low and 4% (32 cases, and 1 with no value); Young's modulus 14% low and 20% (32 cases); index 7% high and 11% (18 cases); dielectric constant κ 4% high and 24% (8 cases, and 2 with no value); Tauc gap 22% low and 29% (27 cases). Over amorphous materials of all sorts, they were 1% high and 2% for 50 bond lengths, and 1% high and 13% for 53 coordination numbers. Between like materials the Tauc gap did no better than predicting no change. There were too few cases to judge dielectric constant κ. No formation energy or thermal conductivity was compared.", "properties": {"density": {"bar": "met", "least_change_taken_as_resolved": "10%"}, "Young's modulus": {"bar": "missed, with an error in a change of 20%, against a bar of 13% and 44% for predicting no change", "least_change_taken_as_resolved": "22%"}, "refractive index": {"bar": "missed, with an error in a change of 11%, against a bar of 3.5% and 22% for predicting no change", "least_change_taken_as_resolved": "13%"}, "mean bond length": {"bar": "missed, with an error in a change of 2.7% among films, against a bar of 2% and 22% for predicting no change", "least_change_taken_as_resolved": "4%"}, "mean coordination number": {"bar": "missed, with an error in a change of 13% (15% among films), against a bar of 10% and 69% for predicting no change", "least_change_taken_as_resolved": "17%"}}, "failed": {"Tauc gap, between like materials": "an error in a change of 29%, against a bar of 9% and 24% for predicting no change"}}, "atoms_in_the_cell": {"Ge": 21, "Se": 79}, "density_g_per_cm3": 4.077, "youngs_modulus_gpa": 12.801, "mean_coordination": 2.42, "mean_bond_length_angstrom": 2.373, "formation_energy_ev_per_atom": -0.107, "static_dielectric_constant": 7.314, "refractive_index": 2.418, "tauc_gap_ev": 1.797, "bulk_modulus_gpa": 10.295, "shear_modulus_gpa": 4.951, "electronic_dielectric_constant": 5.826, "hse06_gap_between_levels_at_gamma_ev": 1.992, "failures": [], "structure_from_the_learned_potential": {"cubic_cell_side_angstrom": 14.662, "positions_angstrom": {"Ge": [[11.742, 12.605, 6.917], [2.292, 3.223, 3.295], [4.392, 3.627, 5.549], [8.828, 3.821, 10.157], [4.704, 11.125, 3.111], [1.51, 3.749, 14.543], [3.486, 6.019, 12.417], [1.626, 10.044, 2.293], [7.283, 12.18, 10.811], [7.305, 5.247, 4.64], [9.559, 13.586, 12.698], [7.444, 2.544, 6.896], [14.008, 1.361, 1.399], [7.074, 4.911, 12.928], [2.699, 12.534, 9.105], [11.775, 8.714, 1.81], [10.613, 1.352, 8.16], [0.674, 12.025, 6.821], [10.562, 1.306, 0.195], [1.544, 0.333, 13.467], [9.302, 6.748, 2.891]], "Se": [[12.334, 10.723, 0.627], [8.819, 9.444, 9.707], [12.037, 13.575, 4.769], [8.465, 0.512, 7.515], [1.764, 3.455, 9.128], [2.088, 6.571, 7.544], [4.589, 2.595, 3.41], [12.217, 8.49, 9.541], [6.315, 14.067, 4.119], [9.765, 5.775, 11.163], [2.371, 1.455, 10.328], [0.57, 8.167, 1.324], [8.495, 4.424, 7.896], [3.189, 7.798, 9.287], [6.723, 10.527, 9.233], [13.169, 6.423, 8.955], [9.509, 9.746, 6.05], [14.555, 7.231, 7.214], [6.97, 11.482, 13.089], [14.005, 9.746, 10.388], [11.784, 1.271, 2.242], [14.102, 8.849, 12.54], [2.365, 10.613, 7.757], [12.704, 8.382, 3.975], [8.586, 4.339, 0.054], [2.125, 5.04, 1.777], [2.985, 1.896, 14.554], [9.473, 9.003, 2.259], [11.63, 14.435, 13.363], [9.502, 11.748, 7.18], [12.174, 14.258, 8.57], [11.503, 2.977, 6.583], [3.31, 13.613, 12.655], [8.342, 0.56, 0.721], [7.801, 6.895, 11.823], [9.313, 6.379, 5.244], [11.076, 11.679, 3.735], [13.713, 2.335, 6.422], [5.783, 8.445, 0.585], [5.336, 5.792, 5.8], [7.81, 2.925, 4.58], [11.84, 6.787, 0.387], [2.649, 11.168, 0.467], [11.984, 9.643, 13.237], [4.888, 13.269, 8.451], [9.469, 12.826, 2.41], [7.09, 6.02, 2.412], [9.521, 12.886, 10.468], [10.513, 2.182, 10.397], [13.872, 3.243, 0.011], [5.604, 12.048, 5.108], [10.407, 3.352, 13.597], [9.159, 11.579, 13.911], [13.308, 10.834, 7.131], [6.76, 3.305, 11.193], [1.29, 12.786, 4.661], [2.055, 3.938, 5.562], [14.638, 11.447, 3.301], [14.561, 7.091, 3.286], [4.405, 6.006, 10.214], [8.635, 14.155, 4.176], [11.141, 5.418, 2.169], [5.132, 2.24, 7.334], [0.658, 1.502, 3.364], [3.49, 12.813, 1.918], [5.095, 9.026, 13.035], [1.026, 13.942, 8.176], [8.981, 8.117, 7.884], [0.393, 1.179, 11.586], [0.017, 14.001, 0.314], [7.835, 0.527, 13.091], [2.369, 11.882, 11.392], [4.999, 5.148, 14.057], [5.851, 14.044, 10.42], [3.288, 9.372, 3.833], [14.204, 3.251, 8.65], [2.894, 8.225, 13.026], [6.491, 10.364, 1.707], [1.385, 4.921, 12.516]]}}, "structure_relaxed_by_dft": {"cubic_cell_side_angstrom": 14.678, "positions_angstrom": {"Ge": [[11.759, 12.613, 6.952], [2.267, 3.212, 3.276], [4.387, 3.595, 5.548], [8.819, 3.781, 10.152], [4.666, 11.192, 3.069], [1.478, 3.792, 14.558], [3.489, 6.037, 12.457], [1.577, 10.075, 2.258], [7.313, 12.141, 10.796], [7.322, 5.206, 4.629], [9.563, 13.591, 12.68], [7.45, 2.47, 6.864], [14.01, 1.368, 1.367], [7.065, 4.884, 12.928], [2.746, 12.585, 9.144], [11.723, 8.765, 1.794], [10.618, 1.339, 8.164], [0.679, 12.032, 6.888], [10.563, 1.281, 0.2], [1.557, 0.357, 13.483], [9.295, 6.769, 2.86]], "Se": [[12.323, 10.796, 0.671], [8.831, 9.363, 9.744], [12.075, 13.609, 4.812], [8.471, 0.45, 7.521], [1.772, 3.468, 9.15], [2.115, 6.587, 7.553], [4.577, 2.594, 3.387], [12.312, 8.483, 9.638], [6.303, 14.12, 4.138], [9.765, 5.741, 11.141], [2.409, 1.507, 10.369], [0.508, 8.184, 1.302], [8.53, 4.336, 7.86], [3.181, 7.795, 9.323], [6.697, 10.426, 9.296], [13.245, 6.423, 9.009], [9.644, 9.69, 6.073], [14.58, 7.204, 7.209], [6.981, 11.487, 13.099], [14.094, 9.778, 10.457], [11.803, 1.221, 2.239], [14.263, 8.986, 12.65], [2.368, 10.622, 7.856], [12.665, 8.445, 3.964], [8.576, 4.333, 0.043], [2.088, 5.063, 1.793], [2.963, 1.95, 14.594], [9.41, 9.042, 2.27], [11.641, 14.441, 13.364], [9.543, 11.721, 7.16], [12.203, 14.289, 8.593], [11.509, 3.023, 6.651], [3.395, 13.721, 12.711], [8.332, 0.562, 0.725], [7.805, 6.854, 11.808], [9.355, 6.319, 5.201], [11.118, 11.726, 3.728], [13.695, 2.331, 6.368], [5.794, 8.49, 0.59], [5.369, 5.752, 5.825], [7.792, 2.87, 4.536], [11.799, 6.887, 0.319], [2.559, 11.245, 0.424], [12.092, 9.76, 13.26], [4.917, 13.315, 8.462], [9.482, 12.832, 2.396], [7.077, 5.992, 2.406], [9.56, 12.847, 10.444], [10.483, 2.121, 10.42], [13.854, 3.28, 0.02], [5.508, 12.118, 5.095], [10.406, 3.336, 13.621], [9.183, 11.585, 13.907], [13.325, 10.84, 7.188], [6.737, 3.291, 11.172], [1.314, 12.769, 4.726], [2.037, 3.913, 5.549], [14.641, 11.472, 3.345], [14.515, 7.133, 3.288], [4.393, 6.0, 10.242], [8.63, 14.132, 4.197], [11.168, 5.496, 2.109], [5.132, 2.176, 7.311], [0.659, 1.466, 3.332], [3.429, 12.871, 1.88], [5.096, 9.078, 13.068], [1.058, 13.974, 8.212], [9.035, 8.076, 7.899], [0.409, 1.181, 11.591], [0.009, 14.022, 0.276], [7.844, 0.525, 13.105], [2.539, 11.94, 11.444], [5.003, 5.159, 14.088], [5.908, 14.033, 10.447], [3.279, 9.401, 3.759], [14.236, 3.217, 8.608], [2.904, 8.248, 13.082], [6.476, 10.435, 1.695], [1.348, 4.998, 12.558]]}}, "run_times": ["melt and quench on a learned NEP in LAMMPS, and an anneal on PET-MAD-S 1.6, 6 runs (100 atoms): 688 to 731 s each on 4 vCPUs (Intel Xeon).", "r²SCAN+rVV10 relaxation in VASP, 6 runs (100 atoms): 278 to 5,595 s each on 16 vCPUs (AMD EPYC, Intel Xeon).", "r²SCAN response to a field in VASP, 3 runs (100 atoms): 1,172 to 1,188 s each on 16 vCPUs (Intel Xeon).", "r²SCAN+rVV10 force constants in VASP, 3 runs (100 atoms): 581 to 708 s each on 16 vCPUs (AMD EPYC, Intel Xeon).", "r²SCAN+rVV10 elastic constants in VASP, 6 runs (100 atoms): 729 to 1,502 s each on 16 vCPUs (AMD EPYC, Intel Xeon).", "HSE06 levels in VASP, 4 runs (100 atoms): 153 to 1,370 s each on 16 vCPUs (AMD EPYC, Intel Xeon).", "r²SCAN optical spectrum in VASP, 4 runs (100 atoms): 365 to 964 s each on 16 vCPUs (AMD EPYC, Intel Xeon).", "r²SCAN response to a field in VASP, with no result: 179 s on 16 vCPUs (AMD EPYC)."]}